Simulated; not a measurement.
{"formula": "Sr4GeP4", "space_group": "P4_2/nmc", "property": "band gap under pressure", "method": {"name": "r²SCAN+rVV10, from cells of slightly less and more volume with the shape and atoms relaxed, at 0 K", "program": "dft", "known_error": "In our tests of r²SCAN on nine mostly stiff crystals without moments, the gap's dE/d ln V was on average 1.0 eV from the measured one and its dE/dP 7 meV per GPa, though a soft crystal's error per GPa can be many times that."}, "caution": "The crystal's structure or ground state is in some doubt; see the notes after the results.", "structure": {"origin_choice": 2, "cell": {"a": 8.714, "c": 6.407}, "sites": [["Sr", "8g", 0.25, 0.0186, 0.5679], ["Ge", "2a", 0.75, 0.25, 0.75], ["P", "8g", 0.25, 0.5235, 0.0468]], "relaxed_in": "r²SCAN+rVV10", "starting_structure": "a calculated one from the Alexandria database"}, "values": {"gap_slope_with_pressure_meV_per_GPa": -27.3, "gap_slope_with_log_volume_eV": 1.42, "least_direct_gap_slope_with_log_volume_eV": 1.42, "hydrostatic_bulk_modulus_GPa": 51.9}, "ground_state": {"method": "r²SCAN+rVV10", "program": "dft", "energy_above_hull_meV_per_atom": 31, "band_gap_eV": 0.55, "magnetic_order": "none"}, "notes_on_the_results": {"notes": ["With 2% less and more volume (steps of 0.02 in ln V), and the shape and atoms relaxed, the pressure changes by +1.08 and −0.99 GPa, which is a bulk modulus of 51.9 GPa. Each 1% of volume changes a by 0.31% and c by 0.38%.", "The r²SCAN+rVV10 gap changes by −29 meV when squeezed and by +27 meV when stretched, so dE/d ln V is 1.42 eV and dE/dP is −27.3 meV per GPa.", "The gap stays direct, so the least direct gap has nearly the same slope.", "The remaining notes are on the crystal's structure and ground state.", "The crystal lies 31 meV per atom above another structure of this formula, one from the Materials Project in space group P-43n.", "At its size, the gap in r²SCAN+rVV10 is typically 20 to 40% too narrow, by our tests, and can be under half the real one."]}, "run_times": {"this_property": ["r²SCAN+rVV10 relaxation in a fixed cell, 5 runs (18 atoms, 72 k-points): from 7 s (1 step) to 24 s (3 steps) on 16 vCPUs (Intel Xeon), summing to 75 s.", "r²SCAN+rVV10 single point with band energies, 3 runs (18 atoms, 54 k-points, bands at 30 k-points): 8 to 11 s each on 16 vCPUs (Intel Xeon), summing to 29 s.", "Together these used 28 vCPU-minutes."]}}